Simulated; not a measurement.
{"formula": "GaAs", "crystal": "GaAs", "space_group": "F-43m", "property": "how much a point defect lowers the lattice thermal conductivity", "of": {"defect": "Au on Ga's site", "site": "4a (0, 0, 0)", "charge": 0, "unpaired_electrons": 2, "guest's_distance_from_that_site_in_r²SCAN_Å": 0.08, "masses_amu": {"Au": 197.0, "Ga": 69.7}, "1e20_per_cm3_as_percent_of_the_atoms": 0.23}, "series": ["Defects on Ga's site in GaAs, at a charge of 0, as scatterers of heat", "Au on Ga's site in GaAs, at each charge, as a scatterer of heat", "Au on Ga's site in different crystals, at a charge of 0, as a scatterer of heat"], "method": {"programs": "VASP 6.6.1 for the forces, phono3py 4.13 for three-phonon scattering and the Boltzmann equation, FourPhonon 1.3 for four-phonon scattering, and our own scripts for the sum over the three lowest branches, isotope scattering (by Tamura's formula), relaxations, force constants and T-matrix", "steps": ["The defect's spin and starting structure were taken from a separate search of ours in VASP, among several structures. By that search's energies in r²SCAN, set against HSE06's band edges, this is its stable charge for Fermi levels from 0 to 0.46 eV above the valence-band top, in a gap of 1.36 eV.", "It was relaxed in r²SCAN in supercells of 64 and 216 sites, and from r²SCAN's structure in HSE06 and in PBEsol in 64, each at that method's own lattice constants, with its spin held. Since one k-point can distort a defect in the small supercell, r²SCAN relaxed it there with 4 symmetric ones, and the force that one alone then leaves was taken out of the other two methods' relaxations. Its distances and stretching constants are given for the large supercell in r²SCAN, and for the small one in the other two. ", "In each of those, force constants were calculated for the guest and its first neighbours, and for any far-moved or spin-bearing atoms and their neighbours, by moves of ±0.02 Å, with symmetry used for equivalent atoms. In r²SCAN's small supercell that was done for the nearest 17 atoms, out to about the second neighbours, and every method takes the outer ones' part from there. HSE06 and PBEsol take the change from the small supercell to the large one from r²SCAN. Further out, to about 11 Å, the change in the force constants comes from the defect's strain and the pure crystal's third-order constants.", "Each phonon's rate of scattering is the T-matrix's, which holds to all orders for one defect in an endless crystal (after Mingo and others, 2010). It's averaged over the defect's orientations, multiplied by the concentration, and added to the phonon's other rates. A rate that is given for a frequency is a weighted mean over the phonons within about 12% of it, each scaled to it as the fourth power (or within about 20% and as the square, for the pure crystal's). So near a sharp resonance it can be far from the rate at that very frequency. Mass and bonds interfere, so their separate parts don't add up to the whole. A resonance here is a frequency at which one scattering channel's phase shift rises through an odd multiple of π/2, where that channel scatters as strongly as it can. It may be sharp or very broad, and is counted only if the shift goes on by at least 0.1π before it falls back. The shifts are found with the crystal's spectrum smoothed over about 0.2% of its highest frequency, so a resonance that needs a sharper feature of that spectrum, such as a flat band's edge, isn't counted. In 200 tests on coarser grids of frequencies and wavevectors, 96% gave the same result within 3%. In the others the lowest resonance moved by up to 60%, or was found on only one grid.", "The pure crystal was relaxed in each method, at 0 K and with no thermal expansion. HSE06's was relaxed in r²SCAN with the hybrid's change in the forces and stress added, as found in a supercell of 64 atoms.", "Its harmonic force constants come from moving each atom by ±0.02 Å, in r²SCAN in a supercell of 216 atoms. HSE06's and PBEsol's are those, plus the method's own difference from r²SCAN in 64 atoms. Each supercell has one k-point, away from Γ, and a cutoff of 420 eV. The host's Ga has its d shell in the PAW core. The dipoles' long-range part has VASP's Born charges in PBEsol, and the electronic permittivity in r²SCAN from our DFT code. It's multiplied by 1.01 in HSE06 and 0.88 in PBEsol, as fitted to their distant force constants.", "Its third- and fourth-order constants were fitted to the forces in small, randomly shaken supercells, in r²SCAN and in PBEsol. HSE06 has no fit of its own. It takes r²SCAN's, with the third order multiplied by 1.03, the ratio of the two methods' cubic forces in one shaken supercell.", "The conductivity is the lattice's alone, with three-phonon, four-phonon and natural isotope scattering, and is a mean over directions unless one is named. Relaxation times were summed over a mesh of 29,791 wavevectors, except in the three lowest branches, which our own script summed over 6,000 distinct ones that crowd towards Γ. There the three- and four-phonon rates are interpolated, with the three-phonon ones near Γ calculated on meshes two and four times as fine. For longer waves than were calculated, both are taken to fall as the square of the frequency. What the full solution of the Boltzmann equation adds to the relaxation times' result was taken from a mesh of 9,261 wavevectors, and the tunnelling between branches was added."], "known_error": "This method missed our pass mark against measurements at 300 K. For 11 impurities that give few free carriers, r²SCAN's added thermal resistivity is typically off by a factor of 1.6, either way, where the mark was 1.5. The worst three are off by 2.5 to 3, and the conductivity itself typically by 22%. Of 21 pairs of their samples that differ clearly, 15 are in the right order. A twelfth impurity gave no result. The change in the force constants is cut off beyond the nearest atoms, in every method alike. Against r²SCAN's own forces for a frozen sound wave, on ten dopants, that put the bonds' part of the scattering off by about 10% in the middle of the acoustic band, and by a typical factor of 1.5 (2.7 at worst) at the lowest frequencies tested, either way. Against published calculations of 12 defects, r²SCAN's added resistivity is within 40% for nine. For three shallow dopants it's about two to four times smaller than theirs, which we haven't explained."}, "results": {"r²SCAN": {"mean_conductivity_at_300_K_W_per_m_K": {"pure": 43.2, "1e17 per cm³": 42.8, "1e18 per cm³": 40.4, "1e19 per cm³": 32.1, "1e20 per cm³": 17.7, "1e21 per cm³": 6.37}, "defects_per_cm3_that_lower_it_by": {"a tenth": 1.9e+18, "half": 5.6e+19}, "with_1e20_defects_per_cm3": {"fall_at_300_K_percent": 59, "added_thermal_resistivity_at_300_K_m_K_per_kW": 33, "conductivity_at_300_K_with_part_of_the_scattering_W_per_m_K": {"the change of mass alone": 26.5, "the change of the bonds alone": 20.2}, "other_conductivities_W_per_m_K": {"at 200 K": {"pure": 70.5, "with_defects": 23.5}, "at 400 K": {"pure": 30.7, "with_defects": 14.4}, "at 600 K": {"pure": 19.0, "with_defects": 10.4}, "with boundaries that limit free paths to 20 nm, at 300 K": {"pure": 7.19, "with_defects": 5.13}, "with boundaries that limit free paths to 100 nm, at 300 K": {"pure": 16.6, "with_defects": 8.85}, "with boundaries that limit free paths to 1000 nm, at 300 K": {"pure": 31.2, "with_defects": 12.4}}, "below_which_half_of_the_heat_is_carried_by_relaxation_times_at_300_K": {"frequency_THz": {"pure": 1.8}, "free_path_nm": {"pure": 190}}, "mean_scattering_rates_of_phonons_at_300_K_per_ns": {"0.5 THz": {"by_the_defects": 0.48, "by_their_mass_alone": 0.04, "by_their_bonds_alone": 0.41, "in_the_pure_crystal": 2.2}, "1 THz": {"by_the_defects": 37, "by_their_mass_alone": 1.1, "by_their_bonds_alone": 18, "in_the_pure_crystal": 4.8}, "1.5 THz": {"by_the_defects": 170, "by_their_mass_alone": 24, "by_their_bonds_alone": 170, "in_the_pure_crystal": 9.0}, "2 THz": {"by_the_defects": 80, "by_their_mass_alone": 63, "by_their_bonds_alone": 73, "in_the_pure_crystal": 30}, "3 THz": {"by_the_defects": 60, "by_their_mass_alone": 25, "by_their_bonds_alone": 52, "in_the_pure_crystal": 49}, "4 THz": {"by_the_defects": 56, "by_their_mass_alone": 9.1, "by_their_bonds_alone": 6.2, "in_the_pure_crystal": 85}}}, "lowest_resonance": {"frequency_THz": 1.3}, "the_guest's_neighbours": [{"to": "1 As", "distance_Å": 2.47, "stretching_constant_eV_per_Å2": 6.1}, {"to": "3 As", "distance_Å": 2.52, "stretching_constant_eV_per_Å2": 4.3}], "Ga's_neighbours_in_the_pure_crystal": [{"to": "4 As", "distance_Å": 2.46, "stretching_constant_eV_per_Å2": 5.9}], "principal_stiffnesses_against_moving_that_atom_alone_eV_per_Å2": {"Au": [5.6, 5.6, 8.1], "Ga in the pure crystal": [9.6, 9.6, 9.6]}}, "HSE06": {"no_result": "By the symmetry of its structure in HSE06, some of the guest's principal stiffnesses should be equal, but they came out 43% apart. So the force constants that HSE06 takes from r²SCAN don't fit that structure, and no values are given."}, "PBEsol": {"mean_conductivity_at_300_K_W_per_m_K": {"pure": 36.9, "1e17 per cm³": 36.7, "1e18 per cm³": 35.1, "1e19 per cm³": 28.6, "1e20 per cm³": 16.9, "1e21 per cm³": 6.79}, "defects_per_cm3_that_lower_it_by": {"a tenth": 2.6e+18, "half": 7.5e+19}, "with_1e20_defects_per_cm3": {"fall_at_300_K_percent": 54, "added_thermal_resistivity_at_300_K_m_K_per_kW": 32, "conductivity_at_300_K_with_part_of_the_scattering_W_per_m_K": {"the change of mass alone": 23.2, "the change of the bonds alone": 19.3}, "other_conductivities_W_per_m_K": {"at 200 K": {"pure": 61.0, "with_defects": 23.1}, "at 400 K": {"pure": 26.2, "with_defects": 13.4}, "at 600 K": {"pure": 16.1, "with_defects": 9.55}, "with boundaries that limit free paths to 20 nm, at 300 K": {"pure": 6.14, "with_defects": 4.49}, "with boundaries that limit free paths to 100 nm, at 300 K": {"pure": 13.6, "with_defects": 7.7}, "with boundaries that limit free paths to 1000 nm, at 300 K": {"pure": 25.8, "with_defects": 11.3}}, "below_which_half_of_the_heat_is_carried_by_relaxation_times_at_300_K": {"frequency_THz": {"pure": 1.6}, "free_path_nm": {"pure": 250}}, "mean_scattering_rates_of_phonons_at_300_K_per_ns": {"0.5 THz": {"by_the_defects": 0.43, "by_their_mass_alone": 0.051, "by_their_bonds_alone": 0.36, "in_the_pure_crystal": 1.9}, "1 THz": {"by_the_defects": 24, "by_their_mass_alone": 1.6, "by_their_bonds_alone": 14, "in_the_pure_crystal": 5.0}, "1.5 THz": {"by_the_defects": 140, "by_their_mass_alone": 54, "by_their_bonds_alone": 110, "in_the_pure_crystal": 11}, "2 THz": {"by_the_defects": 64, "by_their_mass_alone": 39, "by_their_bonds_alone": 63, "in_the_pure_crystal": 44}, "3 THz": {"by_the_defects": 54, "by_their_mass_alone": 23, "by_their_bonds_alone": 50, "in_the_pure_crystal": 70}, "4 THz": {"by_the_defects": 60, "by_their_mass_alone": 14, "by_their_bonds_alone": 6.5, "in_the_pure_crystal": 130}}}, "lowest_resonance": {"frequency_THz": 1.3}, "the_guest's_neighbours": [{"to": "4 As", "distance_Å": 2.49, "stretching_constant_eV_per_Å2": 5.3}], "Ga's_neighbours_in_the_pure_crystal": [{"to": "4 As", "distance_Å": 2.46, "stretching_constant_eV_per_Å2": 5.9}], "principal_stiffnesses_against_moving_that_atom_alone_eV_per_Å2": {"Au": [6.5, 6.5, 8.3], "Ga in the pure crystal": [9.3, 9.3, 9.3]}}}, "agreement": "At 300 K, 1e20 of these defects per cm³ lower the mean conductivity by 59% in r²SCAN and 54% in PBEsol. So the methods agree closely on the added resistivity, whose largest value is 1.03 times the smallest. Beside that of the Ga that it replaces, the guest's mean stiffness is 33% lower in r²SCAN and 24% lower in PBEsol. In r²SCAN and PBEsol the change of the bonds alone scatters more than that of mass. The lowest resonance is at 1.3 THz in r²SCAN and 1.3 THz in PBEsol.", "structure": {"host": {"cell_in_Å": {"r²SCAN": {"a": 5.672}, "HSE06": {"a": 5.667}, "PBEsol": {"a": 5.683}}, "sites_in_r²SCAN": [["Ga", "4a", 0.0, 0.0, 0.0], ["As", "4c", 0.25, 0.25, 0.25]], "starting_structure": "a measured one from the Crystallography Open Database"}, "the_guest's_place_in_r²SCAN_as_fractions_of_the_cell": [0.992, 0.992, 0.008], "nearby_atoms_in_r²SCAN_in_Å_from_the_guest_with_x_along_a_and_y_in_the_plane_of_a_and_b": [["Au", 0.0, 0.0, 0.0], ["As", -1.43, -1.43, 1.43], ["As", 1.5, 1.5, 1.35], ["As", -1.35, 1.5, -1.5], ["As", 1.5, -1.35, -1.5], ["Ga", -2.81, -2.81, 0.0], ["Ga", 0.0, -2.81, 2.81], ["Ga", -2.81, 0.0, 2.81], ["Ga", -2.78, 0.05, -2.87], ["Ga", 2.87, 0.05, 2.78], ["Ga", 2.87, -2.78, -0.05], ["Ga", 0.05, -2.78, -2.87], ["Ga", -2.78, 2.87, -0.05], ["Ga", 0.05, 2.87, 2.78], ["Ga", 2.9, 2.9, -0.05], ["Ga", 0.05, 2.9, -2.9], ["Ga", 2.9, 0.05, -2.9]]}, "notes": {"on all the methods": ["These values are for this defect alone, spread at random, with no clusters or precipitates. The higher concentrations may be far more than the crystal can dissolve.", "Scattering by the defect's spin, or by its hopping between equivalent distortions, is left out.", "Spin–orbit coupling is left out.", "In r²SCAN, the added resistivity at 1e20 per cm³ changes by 1.1% without the finest mesh of wavevectors, by relaxation times, and by 4.4% if the second neighbours' own force constants come from the strain alone.", "The pure crystal's own force constants and scattering rates were calculated once beforehand, in 113 core-hours, which the runs below leave out."], "on r²SCAN": ["Its highest filled level lies only 0.37 eV below the lowest empty one of that spin. The force constants are sensitive to that gap, and phonons may also scatter by exciting the electrons, which is left out."]}, "run_times": ["r²SCAN relaxation in VASP, 2 runs (64 to 216 atoms): 876 to 1,708 s each on 32 vCPUs (AMD EPYC, Intel Xeon).", "r²SCAN relaxation in VASP (64 atoms): 147 s on 16 vCPUs (Intel Xeon).", "r²SCAN force constants in VASP, 2 runs (64 atoms): 379 to 1,778 s each on 16 vCPUs (AMD EPYC, Intel Xeon).", "the change in the force constants, and the supercell's stability, 4 runs: 2 s each on 4 vCPUs (AMD EPYC, Intel Xeon).", "r²SCAN force constants in VASP, 3 runs (216 atoms): 2,434 to 3,655 s each on 32 vCPUs (AMD EPYC, Intel Xeon).", "the T-matrix, and the Boltzmann equation in phono3py, 3 runs: 350 to 448 s each on 16 vCPUs (AMD EPYC).", "the scattering's phase shifts, for any resonances, 3 runs: 68 to 85 s each on 16 vCPUs (AMD EPYC, Intel Xeon).", "HSE06 relaxation in VASP (64 atoms): 991 s on 16 vCPUs (Intel Xeon).", "HSE06 single point, with the orbitals' phases, in VASP (64 atoms): 573 s on 16 vCPUs (Intel Xeon).", "HSE06 force constants in VASP, 3 runs (64 atoms): 1,469 to 1,993 s each on 16 vCPUs (AMD EPYC, Intel Xeon).", "PBEsol relaxation in VASP (64 atoms): 181 s on 16 vCPUs (Intel Xeon).", "PBEsol force constants in VASP (64 atoms): 482 s on 16 vCPUs (Intel Xeon)."]}